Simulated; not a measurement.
{"formula": "La5Y4Sc", "space_group": "P4/mmm", "property": "Bader charges", "method": {"name": "r²SCAN, with Bader's analysis of the density", "program": "our DFT code", "known_error": "In our tests on over 100 crystals, our DFT code's and VASP's mean charges of an element differed by 0.01 e in the median, and by about 0.3 e at most, in perchlorates, where our DFT code's match a calculation with all the electrons."}, "notes": ["Sites are numbered by element in the order of the structure's list, and are given only where an element's atoms differ by 0.05 e or more.", "A Bader charge is not an oxidation state: in a salt it's usually smaller, and in an alloy it also counts how the atoms share the space.", "Our own script averages the atoms' charges, and gives any maximum of the density on a bond between two like atoms of a non-metal or metalloid to those atoms.", "The remaining notes are on the crystal's structure and ground state.", "r²SCAN can give a metal moments that are too large, or that the real one lacks, and can choose the wrong order."], "caution": "Some of these results are doubtful; see the notes after them.", "structure": {"cell": {"a": 3.773, "c": 24.481}, "sites": [["La", "1a", 0, 0, 0], ["La", "2g", 0, 0, 0.2071], ["La", "2g", 0, 0, 0.4092], ["Y", "2h", 0.5, 0.5, 0.1033], ["Y", "2h", 0.5, 0.5, 0.3082], ["Sc", "1d", 0.5, 0.5, 0.5]], "relaxed_in": "r²SCAN", "starting_structure": "a calculated one from the Alexandria database"}, "values": {"mean_charges_e": null}, "ground_state": {"method": "r²SCAN", "program": "our DFT code", "energy_above_hull_meV_per_atom": 37, "magnetic_order": "ferrimagnetic", "kind_of_order_is_decided_in_this_method": false}, "notes_on_the_results": {"notes": ["A run for this analysis departs from the ground state's: a moment differs by 0.60 μB. So one of the two isn't converged, or they are in different states. For that reason its figures, which follow, don't count as the crystal's values.", "Bader charges, in e, as each element's mean: La +0.06, Y +0.01 and Sc −0.34.", "Where an element's atoms differ, their charges by site are: La1 +0.02, La2 +0.02, La3 +0.12, Y1 −0.03 to +0.03 and Y2 +0.02.", "The atoms' regions have mean volumes, in Å³, of: La 36.3, Y 34.0 and Sc 31.0.", "The remaining notes are on the crystal's structure and ground state.", "In its magnetic order, a distortion shifts atoms by up to 0.07 Å, which is averaged out in the structure that is given."]}, "run_times": {"this_property": ["Our DFT code, r²SCAN single point with Bader charges, 2 runs (10 atoms, 256 k-points, spin-polarised): 8.1 to 11 min each on 16 vCPUs."]}}